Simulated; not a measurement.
{"formula": "C8H8N4O2", "space_group": "P-1", "property": "band gap", "method": {"name": "HSE06, without phonons or spin–orbit coupling, but for the values that name the coupling", "program": "dft", "known_error": ""}, "notes": ["Coordinates of k are in the reciprocal axes of the conventional cell."], "structure": {"cell": {"a": 6.483, "b": 7, "c": 9.654, "alpha": 105.18, "beta": 101.38, "gamma": 108.43}, "sites": [["C", "2i", 0.0854, 0.0242, 0.2931], ["C", "2i", 0.0634, 0.2667, 0.0024], ["C", "2i", 0.1482, 0.0845, 0.7833], ["C", "2i", 0.1703, 0.8421, 0.0762], ["C", "2i", 0.1565, 0.418, 0.1567], ["C", "2i", 0.1986, 0.6306, 0.3872], ["C", "2i", 0.2202, 0.2269, 0.9294], ["C", "2i", 0.2435, 0.9854, 0.2225], ["H", "2i", 0.0394, 0.2047, 0.4672], ["H", "2i", 0.2251, 0.6361, 0.6828], ["H", "2i", 0.2535, 0.477, 0.78], ["H", "2i", 0.2712, 0.0551, 0.7282], ["H", "2i", 0.2941, 0.8162, 0.0212], ["H", "2i", 0.4012, 0.3091, 0.9888], ["H", "2i", 0.4244, 0.0717, 0.2826], ["H", "2i", 0.4416, 0.2699, 0.5576], ["O", "2i", 0.1641, 0.1692, 0.4348], ["O", "2i", 0.1631, 0.725, 0.5032], ["N", "2i", 0.0397, 0.4829, 0.2528], ["N", "2i", 0.1958, 0.5946, 0.773], ["N", "2i", 0.3772, 0.5172, 0.2246], ["N", "2i", 0.3998, 0.646, 0.3646]], "relaxed_in": "r²SCAN+rVV10", "starting_structure": "a measured one from the Crystallography Open Database"}, "values": {"band_gap_eV": 3.79, "gap_type": "indirect, but nearly direct", "valence_top_at": "zone-boundary point k = (0.5, −0.5, 0.5)", "conduction_bottom_at": "zone-boundary point k = (0, 0, 0.5)", "least_direct_gap_eV": 3.8, "least_direct_gap_at": "zone-boundary point k = (0.5, −0.5, 0.5)", "band_gap_with_spin_orbit_eV": 3.79}, "ground_state": {"method": "r²SCAN+rVV10", "program": "dft", "energy_above_hull_meV_per_atom": 235, "band_gap_eV": 3.01, "magnetic_order": "none"}, "notes_on_the_results": {"notes": ["Spin–orbit coupling doesn't change the gap in r²SCAN on this structure, and so is taken not to change HSE06's.", "The remaining notes are on the crystal's structure and ground state.", "Its volume ends 6% smaller than in the measured structure from which it began. The calculation leaves out thermal and zero-point expansion."]}, "run_times": {"this_property": ["HSE06 single point with band energies (44 atoms, 18 k-points, bands at 7 k-points): 16 s on 16 vCPUs (AMD EPYC).", "r²SCAN single point, 2 runs (44 atoms): 5 s (36 k-points) and 12 s (120 k-points) on 16 vCPUs (AMD EPYC).", "r²SCAN single point with band energies, 3 runs (44 atoms, 36 k-points): from 8 s (bands at 15 k-points) to 19 s (bands at 114 k-points) on 16 vCPUs (AMD EPYC), summing to 42 s.", "r²SCAN+SOC single point with band energies (44 atoms, 36 k-points, with a search for the band edges over many further k-points): 26 s on 16 vCPUs (Intel Xeon).", "Together these used 27 vCPU-minutes.", "Of these, the runs added for a study of the band edges with spin–orbit coupling (methods run: r²SCAN, r²SCAN+SOC) used 23 vCPU-minutes.", "A calculation may also rest on runs that weren't added for it."]}}